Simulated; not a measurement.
{"property": "binding of a point defect to a dislocation", "host": "Si", "host_structure": "diamond-cubic", "dislocation": "perfect 60° dislocation", "burgers_vector": "1/2⟨110⟩, 3.85 Å long", "line": "⟨110⟩", "glide_plane": "{111}", "form": "glide set, with a 5/7 ring and its core atoms paired along the line (rings as seen along the line)", "defect": "Te in place of Si", "series": ["Substitutes for Si, and its vacancy, at the perfect 60° dislocation (glide set) in Si, by defect", "Te in place of Si at the dislocations of Si, by dislocation", "Substitutional Te at the perfect 60° dislocation (glide set) in diamond-cubic elements, by host"], "definition": "The defect's energy in the perfect crystal less that at its best place found at the core, each over the same cell without it, so that a positive value means attraction. The defect is defined by the atoms added and removed, and may take any shape. The main value has the Fermi level at the middle of each method's own gap, and on each side the charge that HSE06 makes stable there, among those found. The cores' own bands keep their filling.", "cell": "A periodic cell of 576 atoms, 15.4 Å long along the line, has two straight dislocations of opposite sign. Each lies 18 Å from the nearest other, and the cell was strained to cancel its mean stress, except along the line. They were begun undissociated, and the cell is too small for widely split partials. One dislocation takes the defect.", "method": "Plane-wave PAW DFT in our DFT code, at 0 K, with no vibrations or spin–orbit coupling. Every run has a cutoff of 330 eV (the middle of its fade, and below the program's default for many elements) and Gaussian smearing of 0.01 eV. r²SCAN relaxed the structures, at its own lattice. The values in HSE06 and a dielectric-dependent r²SCAN hybrid (8.5% exact exchange, which is 1/ε∞ in r²SCAN) are single points on those. Each supercell's energy follows our DFT code's search for lower electronic states, magnetic ones included. The reference is a perfect supercell of 576 atoms with the same length along the line. Forces are under 0.02 eV/Å, at the k-point (¼, ¼, ¼). Charged cells have Kumagai and Oba's correction, with r²SCAN's static permittivity (a mean of 11.7), and the two cells are aligned by the potential at the atoms farthest from the cores. A charge counts only where our own test finds its carriers bound to the defect, and not spread through the cell or along a core. A carrier that only a hybrid's own relaxation would trap is missed.", "search": "At the core the learned potential PET-MAD made 79 relaxations, from unlike sites and from random leaps. At each charge of the main search another learned potential relaxed 59 starts. DFT relaxed 20 structures: the lowest of those and some sites picked for their strain or bonding, and at other charges its own lowest and some with a bond opened. The perfect crystal was searched likewise, with 6 in DFT.", "known_errors": "This kind of calculation missed its small check against measurements. In Si, r²SCAN binds neutral O 44% and neutral B 90% more strongly than measured, and neutral Au 53% more weakly, though measurements average over sites. A weaker check of sites, mostly against images of nitride alloys, passed with 9 of 10: in eight cases in GaN, AlN and diamond (four from one experiment) r²SCAN puts the solute on the observed side of the core, as its size alone would, and in GaN it picks the dislocation that gathers more Al, but not the one that gathers more Mg. Binding energies in other hosts, and the charge levels, are unchecked. In 15 repeats, a cell with 1.8 times the atoms changed r²SCAN's binding by 0.025 eV (3%) on average, and by up to 0.08 eV (20%) for a charged dopant in GaAs. In 5, a longer line changed it by 0.016 eV (1%) on average. In 29 random cases, two searches from different seeds, one twice as wide and neither with exchanges of atoms, gave main values within 0.05 eV in 25. For a vacancy and an interstitial in SiC they differed by 0.6 and 0.7 eV (19 and 66%). In 6 cases the energy at some charge differed by over 0.1 eV, so the other charges and the levels are less sure. On 67 bindings in 14 semiconductors, r²SCAN in VASP differed by 0.024 eV (2%) on average, and at most by 0.18 eV (43%), for Cu in InP. That leaves out five in which VASP ended in another spin state, and those in which it gave no value. In 58 tests of r²SCAN, PBEsol and RPBE on small cells, these settings gave forces within 0.5% of those at 600 eV with the default cores.", "doubts": ["Some of these results are doubtful; see the notes after them."], "charge": {"at_the_core": 1, "in_the_perfect_crystal": 2}, "binding_energy_eV": {"r²SCAN": 0.96, "HSE06": 0.8, "dielectric-dependent r²SCAN hybrid": 0.94}, "agreement": "All find attraction. They span 0.16 eV, or 18% of their mean size.", "by_charge": {"+2": {"r²SCAN at the core": "4 Si at 2.61–2.81 Å, 0.0 μB", "r²SCAN in the perfect crystal": "4 Si at 2.63 Å, 0.0 μB", "binding_eV": {"r²SCAN": 0.55, "HSE06": 0.43}}, "+1": {"r²SCAN at the core": "4 Si at 2.62–3.14 Å, 1.0 μB", "r²SCAN in the perfect crystal": "4 Si at 2.65–2.66 Å, 1.0 μB", "binding_eV": {"r²SCAN": 0.99, "HSE06": 0.99}}, "0": {"r²SCAN at the core": "4 Si at 2.64–3.00 Å, 0.0 μB", "r²SCAN in the perfect crystal": "4 Si at 2.67 Å, 0.0 μB", "binding_eV": {"r²SCAN": 1.29, "HSE06": 1.3}}, "−1": {"r²SCAN at the core": "leaves electrons in a band", "r²SCAN in the perfect crystal": "not calculated"}, "−2": {"r²SCAN at the core": "leaves electrons in a band", "r²SCAN in the perfect crystal": "leaves electrons in a band"}}, "charge_levels": {"about": "Transitions between the charges that count, in eV above the perfect crystal's valence edge, so with no shallow, hydrogen-like ones. HSE06 has only the charges that r²SCAN makes stable, or nearly so, in or near its gap, at the core or in the crystal. The core's are given only within the window in which the clean core stays neutral, as judged by the clean array's bands and by opening a bond to trap two carriers.", "r²SCAN": {"crystal's_gap": 0.77, "in_the_perfect_crystal": {"+2/+1": 0.42, "+1/0": 0.67}, "window": [0.21, 0.34], "at_the_core": "none found", "binding_eV_with_the_Fermi_level_at_the_window's_ends": [0.78, 0.91]}, "HSE06": {"crystal's_gap": 1.15, "in_the_perfect_crystal": {"+2/+1": 0.76, "+1/0": 1.02}, "window": [0.23, 0.73], "at_the_core": "none found", "binding_eV_with_the_Fermi_level_at_the_window's_ends": [0.45, 0.97]}}, "by_place": {"about": "r²SCAN's binding at each unlike place that it relaxed, with the charge 0 there and in the perfect crystal. It leaves out 4 where the defect didn't hold that charge or the other dislocation changed, which may be lower.", "columns": ["x from the core's middle (Å)", "y", "the clean site's volume (% over the crystal's)", "nearest atoms", "binding (eV)"], "rows": [[1.9, -2.9, 10.2, "4 Si at 2.64–3.00 Å", 1.29], [-0.5, -3.7, 13.2, "4 Si at 2.63–3.00 Å", 1.28], [-1.0, 2.3, -0.3, "4 Si at 2.54–2.90 Å", 1.23], [-0.5, -3.7, 15.1, "4 Si at 2.63–2.94 Å", 1.2], [-0.5, 0.3, 1.1, "3 Si at 2.51–2.60 Å", 1.17]]}, "structures_in_r²SCAN": {"about": "Of the main states. Atoms are given in Å from the guest, with z along the line, and at the core y normal to {111}. The crystal's nearest neighbours are 2.36 Å apart. A Löwdin charge depends on its basis, and suits only a comparison of the two places.", "clean_core": {"period_ang": 7.7, "in_7.70_ang_of_line": {"rings_of_3_4_5_or_7_atoms": {"5": 5, "7": 6}, "atoms_without_their_four_usual_neighbours": {}}, "shortest_and_longest_bonds_ang": {"Si–Si": [2.28, 2.54]}, "least_and_greatest_bond_angle_deg": [91, 138]}, "at_the_core": {"ang_from_the_core's_middle": 3.7, "side": "away from the extra half-plane (stretched)", "clean_site's_Voronoi_volume_percent_over_the_crystal's": 13.2, "clean_site's_neighbours": {"Si": 4}, "electron's_potential_energy_at_the_clean_site_over_the_far_atoms'_eV": -0.55, "nearest_atoms": "4 Si at 2.62–3.14 Å", "ang_off_its_site": 0.13, "host_atoms_that_moved_over_0.3_bonds": 0, "Lowdin_charge_e": 0.27, "moment_added_to_the_cell_muB": 1.0, "guest's_Hirshfeld_moment_muB": 0.06, "charge_correction_eV": 0.06, "atoms": ["Te 0.00 0.00 0.00", "Si -1.39 0.73 2.09", "Si -1.50 0.70 -2.12", "Si 0.01 -2.71 0.16", "Si 3.01 0.79 0.40", "Si 0.03 -0.02 -3.79", "Si 0.06 -0.02 3.96", "Si 1.21 -3.33 -1.77", "Si -1.87 3.05 1.72", "Si 3.68 -0.18 -1.62", "Si -3.57 -0.22 1.91", "Si -2.27 -3.41 0.09", "Si -1.83 3.04 -2.08", "Si 1.21 -3.34 2.14", "Si -3.65 -0.24 -1.99"]}, "in_the_perfect_crystal": {"nearest_atoms": "4 Si at 2.63 Å", "ang_off_its_site": 0.0, "host_atoms_that_moved_over_0.3_bonds": 0, "Lowdin_charge_e": 0.43, "moment_added_to_the_cell_muB": 0.0, "charge_correction_eV": 0.26, "atoms": ["Te 0.00 0.00 0.00", "Si 1.24 -0.88 2.14", "Si 1.24 -0.88 -2.14", "Si 0.00 2.63 0.00", "Si -2.48 -0.88 0.00", "Si -0.02 0.02 -3.91", "Si -0.02 0.02 3.91", "Si 3.40 0.02 -1.93", "Si 3.40 0.02 1.93", "Si 2.28 3.18 0.00", "Si -3.38 0.02 1.97", "Si -3.38 0.02 -1.97", "Si -1.14 3.18 -1.97", "Si 1.12 -3.21 1.93", "Si 1.12 -3.21 -1.93", "Si -1.14 3.18 1.97", "Si -2.24 -3.21 0.00"]}}, "notes_on_the_results": {"doubts": ["In r²SCAN the clean cell would itself take up charge at that Fermi level, so the neutral line isn't the true reference there."]}, "run_times": ["r²SCAN relaxation of the host alone in the dipole's cell, with a search for lower electronic states, in our DFT code (576 atoms): 521 s on 32 vCPUs (Intel Xeon).", "a search of a defect's sites and shapes, with the learned potential PET-MAD, 2 runs (576 atoms): 189 to 191 s each on 16 vCPUs (AMD EPYC, Intel Xeon).", "r²SCAN relaxation of the defect in the dipole's cell, with a search for lower electronic states, in our DFT code, 20 runs (576 atoms): 29 to 139 s each on one H100.", "relaxations with a learned potential, and not DFT, 9 runs (576 atoms): 3 to 27 s each on one shared H100.", "HSE06 single point of the defect in the dipole's cell, with a search for lower electronic states, in our DFT code, 3 runs (576 atoms): 51 to 115 s each on one H100.", "HSE06 single point of the host alone in the dipole's cell, with a search for lower electronic states, in our DFT code (576 atoms): 46 s on one H200.", "r²SCAN relaxation of carriers that the clean core traps, in the dipole's cell, with a search for lower electronic states, in our DFT code, 2 runs (576 atoms): 480 to 506 s each on 32 vCPUs (AMD EPYC).", "dielectric-dependent r²SCAN hybrid single point of the defect in the dipole's cell, with a search for lower electronic states, in our DFT code (576 atoms): 75 s on one H100.", "dielectric-dependent r²SCAN hybrid single point of the host alone in the dipole's cell, with a search for lower electronic states, in our DFT code (576 atoms): 60 s on one H200.", "r²SCAN relaxation of the host alone in the perfect supercell, with a search for lower electronic states, in our DFT code (576 atoms): 321 s on 32 vCPUs (AMD EPYC).", "r²SCAN relaxation of the defect in the perfect supercell, with a search for lower electronic states, in our DFT code, 6 runs (576 atoms): 28 to 78 s each on one H100.", "HSE06 single point of the defect in the perfect supercell, with a search for lower electronic states, in our DFT code, 3 runs (576 atoms): 50 to 53 s each on one H100.", "HSE06 single point of the host alone in the perfect supercell, with a search for lower electronic states, in our DFT code (576 atoms): 47 s on one H100.", "dielectric-dependent r²SCAN hybrid single point of the defect in the perfect supercell, with a search for lower electronic states, in our DFT code (576 atoms): 67 s on one H100.", "dielectric-dependent r²SCAN hybrid single point of the host alone in the perfect supercell, with a search for lower electronic states, in our DFT code (576 atoms): 56 s on one H200."]}